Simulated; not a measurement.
{"material": "amorphous SiO₂/largely crystalline HfO₂ with an oxide layer of 50% Mg and 50% Rb", "family": "dipole layers between amorphous silica and largely crystalline hafnia", "design": {"dopant": "Rb", "codopant": "Mg", "share": 50}, "added_cations_1e14_per_cm2": {"Mg": 3.63, "Rb": 3.63}, "method": "Learned potentials made this structure. NEP89 quenched the two films, and PET-MAD relaxed them, and then, with every mass set to 25 u, melted the middle of the stack at 5000 K, held it at 3200 K for 4.5 ps, cooled it to 1400 K in 9 ps and then to 100 K, and relaxed it. r²SCAN at 500 eV (PAW, Γ point, dipole correction) then relaxed it for up to 12 steps, towards 0.12 eV/Å. Atoms tagged 0 stayed where the potentials put them, and those tagged 2 moved as one body. The undoped stacks' and crystalline oxides' values were calculated beforehand in the DFT code, with the same PAW files. A threshold shift is the vacuum step of a blank, which is the same stack with a layer of HfO₂, less this stack's.", "check_against_measurements": "This method missed its check: for six elements, differences between mean shifts were 0.32 V off, where 0.25 was allowed and predicting no change gives 0.44. That supports a large change's direction, and not its size. The other quantities are unchecked. No measured shift was compared for Rb.", "limits": "There is no silicon channel, gate metal or fixed charge, and the layer was put at the interface by hand. The potentials have no explicit long-range electrostatics. PET-MAD's energies favour large dipoles more than r²SCAN's do, so it probably exaggerates differences between layers. The slab's free faces can set its gap. The melt's height is fixed by an assumed volume for each oxide, which the added thickness mostly repeats.", "note": "This is one small glass. Its step scatters from glass to glass by 0.6 to 1.2 V, depending on the layer, so only the mean of many is a prediction. A state's shares are as the DFT code divides it among the atoms, and another division would give other shares.", "zero_of_the_shifts": "The blank only adds HfO₂ to HfO₂, which should shift nothing, yet its vacuum step lies 0.26 ± 0.05 V from that of the stack with no layer, for an unknown cause. So the zero of these shifts is unsure by about that much, and those from the blank were mostly more negative than the measured ones.", "threshold_shift_of_all_cells_V": {"mean": -1.329, "standard_error": 0.092, "cells": 126, "mean_from_the_stack_with_no_layer": -1.071}, "r2SCAN": {"vacuum_step_hafnia_less_silica_eV": -0.136, "slab_gap_eV": 3.974, "highest_filled_state_shares": {"O": 0.95, "Si": 0.0, "Hf": 0.05, "Mg": 0.0, "Rb": 0.0}, "lowest_empty_state_shares": {"O": 0.61, "Si": 0.07, "Hf": 0.16, "Mg": 0.05, "Rb": 0.11}, "threshold_shift_V": -1.509, "largest_force_left_eV_per_angstrom": 0.464, "dopants": {"Mg": {"effective_coordination_number": 4.19, "oxygen_bond_angstrom": 2.026, "share_of_its_oxygens_on_Si": 0.33, "share_of_its_oxygens_on_Hf": 0.73}, "Rb": {"effective_coordination_number": 5.21, "oxygen_bond_angstrom": 2.899, "share_of_its_oxygens_on_Si": 0.6, "share_of_its_oxygens_on_Hf": 0.4}}, "Si_O_Si_bridges": 45, "oxygens_on_one_Si": 6, "O_O_bonds": 0}, "structure_from_the_learned_potentials": {"cell_angstrom": [10.5, 10.5, 28.0], "elements": "O Si Si O O Si Si O O Si O O Si O O O O O Si O O O O O O O O O Si O O Si O O O Si Si O O O Si O O O Si O O Si O O Si Si Si O Si O O O O Si O O Si Si Si O Si Si O O O O O O Hf O Hf Hf O O O O Hf Hf O Hf O O O O O O Hf Hf O O Hf Hf O O Hf O O Hf Hf O O O O Hf Hf O O Hf O O Hf O O O O O Hf O O Hf O Hf O Hf O O O O Hf O O O Hf O O O O Hf Mg O Mg O O Rb O O Rb Rb O Mg Rb Mg", "tags": "01110100000101101000111101010101000000001111011110100011100101011101100111221122212122111222121122112212222111121121112212121211122222121122112111111111111111", "positions_angstrom": [[0.079, 10.281, 7.374], [8.405, 1.618, 10.398], [7.538, 5.801, 10.517], [1.009, 3.675, 9.564], [1.404, 2.57, 7.17], [6.799, 3.534, 8.78], [5.028, 10.358, 6.739], [2.867, 2.865, 5.06], [10.083, 4.404, 7.394], [9.795, 4.608, 5.783], [2.537, 8.238, 8.143], [7.177, 0.568, 10.218], [1.362, 2.436, 5.549], [9.17, 8.816, 11.733], [4.678, 0.749, 10.647], [9.0, 10.304, 5.215], [8.703, 6.864, 10.084], [5.268, 10.115, 8.318], [1.043, 3.939, 7.97], [8.203, 4.44, 5.431], [8.612, 9.218, 8.996], [7.97, 4.801, 11.665], [0.33, 0.28, 12.436], [0.376, 8.628, 9.819], [4.459, 1.349, 6.435], [9.953, 1.988, 14.278], [0.972, 0.906, 5.159], [5.714, 8.85, 10.489], [0.024, 10.211, 5.737], [2.393, 4.915, 11.573], [4.045, 9.175, 6.206], [4.693, 2.397, 10.755], [6.815, 3.069, 7.214], [0.403, 8.743, 5.216], [2.076, 5.134, 7.575], [9.358, 0.05, 8.427], [3.682, 5.298, 7.797], [0.218, 3.483, 5.022], [10.279, 6.094, 5.333], [7.656, 1.917, 5.096], [5.302, 7.817, 11.682], [0.635, 8.397, 13.646], [8.085, 2.909, 9.527], [3.066, 2.601, 10.643], [0.621, 7.326, 5.956], [3.921, 5.432, 9.406], [0.794, 2.873, 12.089], [5.768, 10.325, 9.878], [6.238, 6.511, 11.307], [2.228, 7.192, 5.745], [10.109, 9.393, 12.989], [4.264, 2.882, 5.906], [7.805, 0.562, 5.96], [8.265, 0.832, 7.505], [10.236, 1.77, 12.718], [5.44, 2.895, 9.393], [6.944, 5.123, 9.125], [6.435, 10.212, 5.956], [4.238, 3.925, 7.164], [2.992, 6.079, 10.592], [4.31, 6.599, 7.044], [1.616, 6.516, 9.85], [3.308, 7.849, 6.754], [1.792, 3.513, 10.993], [1.174, 7.65, 8.809], [9.76, 0.965, 9.684], [7.058, 3.302, 5.644], [9.288, 8.357, 10.201], [3.766, 7.25, 11.382], [5.545, 3.432, 5.027], [0.199, 7.421, 7.54], [8.812, 1.902, 11.916], [6.01, 8.069, 15.746], [7.156, 4.122, 15.718], [4.177, 3.737, 21.452], [0.295, 3.74, 22.927], [6.524, 9.605, 17.358], [3.283, 7.448, 17.7], [5.592, 5.492, 20.969], [3.063, 5.487, 21.164], [2.737, 0.236, 22.975], [8.305, 8.725, 17.665], [6.841, 1.986, 22.553], [0.31, 5.55, 18.87], [8.314, 5.488, 21.165], [6.842, 8.986, 22.553], [4.449, 1.758, 17.061], [1.982, 9.042, 18.24], [2.919, 7.483, 15.761], [7.986, 7.236, 22.976], [5.546, 3.74, 22.924], [5.59, 1.99, 20.967], [5.37, 1.975, 18.843], [1.592, 8.985, 22.554], [5.514, 8.479, 13.125], [9.812, 3.753, 19.268], [1.592, 5.486, 22.555], [4.178, 7.237, 21.454], [4.487, 7.036, 19.322], [9.192, 2.189, 17.113], [1.591, 1.986, 22.553], [0.296, 0.24, 22.926], [5.285, 5.396, 14.01], [9.429, 3.737, 21.453], [9.428, 7.239, 21.453], [0.295, 7.242, 22.929], [0.341, 1.991, 20.969], [10.492, 10.29, 16.671], [9.72, 0.18, 19.314], [8.836, 7.014, 16.751], [5.544, 5.351, 18.862], [3.064, 8.986, 21.165], [7.189, 0.059, 15.715], [6.124, 5.969, 15.602], [7.987, 0.236, 22.975], [1.696, 1.755, 17.943], [9.132, 0.706, 15.648], [4.321, 3.808, 19.311], [2.736, 7.234, 22.977], [3.063, 1.989, 21.163], [4.529, 9.194, 17.44], [8.313, 8.988, 21.164], [3.114, 0.297, 17.457], [2.738, 3.736, 22.978], [9.802, 7.208, 19.237], [9.427, 0.238, 21.451], [4.064, 0.519, 19.348], [8.155, 3.935, 17.353], [6.808, 0.675, 18.439], [4.177, 0.238, 21.452], [5.545, 0.241, 22.925], [0.343, 5.492, 20.97], [8.314, 1.988, 21.163], [5.545, 7.24, 22.928], [10.481, 9.018, 18.405], [0.342, 8.99, 20.969], [6.799, 3.593, 18.724], [2.894, 10.193, 15.532], [6.842, 5.486, 22.554], [5.592, 8.99, 20.97], [2.064, 5.906, 18.259], [9.788, 5.185, 17.104], [7.988, 3.736, 22.977], [10.477, 1.888, 18.736], [6.202, 4.678, 12.537], [7.284, 5.957, 17.696], [7.229, 8.702, 14.322], [4.691, 5.751, 17.047], [8.091, 6.877, 14.947], [2.161, 0.362, 9.375], [5.321, 3.042, 12.036], [8.934, 9.806, 14.049], [10.156, 5.659, 13.352], [5.45, 1.996, 14.586], [0.163, 7.738, 16.74], [1.386, 8.759, 15.46], [2.714, 3.941, 16.31], [4.239, 8.73, 15.077]]}, "structure_after_r2SCAN": {"cell_angstrom": [10.5, 10.5, 28.0], "elements": "O Si Si O O Si Si O O Si O O Si O O O O O Si O O O O O O O O O Si O O Si O O O Si Si O O O Si O O O Si O O Si O O Si Si Si O Si O O O O Si O O Si Si Si O Si Si O O O O O O Hf O Hf Hf O O O O Hf Hf O Hf O O O O O O Hf Hf O O Hf Hf O O Hf O O Hf Hf O O O O Hf Hf O O Hf O O Hf O O O O O Hf O O Hf O Hf O Hf O O O O Hf O O O Hf O O O O Hf Mg O Mg O O Rb O O Rb Rb O Mg Rb Mg", "tags": "01110100000101101000111101010101000000001111011110100011100101011101100111221122212122111222121122112212222111121121112212121211122222121122112111111111111111", "positions_angstrom": [[0.079, 10.281, 7.374], [8.297, 1.532, 10.391], [7.517, 5.747, 10.53], [0.973, 3.655, 9.553], [1.404, 2.57, 7.17], [6.724, 3.49, 8.79], [5.028, 10.358, 6.739], [2.867, 2.865, 5.06], [10.083, 4.404, 7.394], [9.795, 4.608, 5.783], [2.537, 8.238, 8.143], [7.122, 0.428, 10.226], [1.362, 2.436, 5.549], [8.965, 8.772, 11.572], [4.653, 0.701, 10.703], [9.0, 10.304, 5.215], [8.744, 6.733, 9.985], [5.268, 10.115, 8.318], [1.043, 3.939, 7.97], [8.203, 4.44, 5.431], [8.608, 9.158, 8.873], [7.957, 4.751, 11.683], [0.11, 0.232, 12.333], [0.34, 8.603, 9.828], [4.459, 1.349, 6.435], [9.808, 1.874, 14.233], [0.972, 0.906, 5.159], [5.452, 8.799, 10.422], [0.024, 10.211, 5.737], [2.303, 4.821, 11.553], [4.045, 9.175, 6.206], [4.635, 2.338, 10.764], [6.815, 3.069, 7.214], [0.403, 8.743, 5.216], [2.076, 5.134, 7.575], [9.358, 0.05, 8.427], [3.682, 5.298, 7.797], [0.218, 3.483, 5.022], [10.279, 6.094, 5.333], [7.656, 1.917, 5.096], [5.254, 7.732, 11.645], [0.563, 8.358, 13.321], [7.984, 2.822, 9.529], [2.994, 2.469, 10.724], [0.621, 7.326, 5.956], [3.899, 5.367, 9.409], [0.682, 2.802, 12.072], [5.68, 10.268, 9.875], [6.369, 6.662, 11.231], [2.228, 7.192, 5.745], [9.909, 9.31, 12.807], [4.264, 2.882, 5.906], [7.805, 0.562, 5.96], [8.265, 0.832, 7.505], [10.078, 1.732, 12.668], [5.353, 2.836, 9.382], [6.875, 5.063, 9.158], [6.435, 10.212, 5.956], [4.238, 3.925, 7.164], [2.946, 5.971, 10.59], [4.31, 6.599, 7.044], [1.615, 6.524, 9.843], [3.308, 7.849, 6.754], [1.717, 3.407, 10.974], [1.179, 7.675, 8.803], [9.676, 0.917, 9.733], [7.058, 3.302, 5.644], [9.227, 8.264, 10.074], [3.73, 7.107, 11.414], [5.545, 3.432, 5.027], [0.199, 7.421, 7.54], [8.633, 1.89, 11.918], [5.856, 7.88, 15.544], [7.026, 3.998, 15.102], [3.982, 3.521, 21.113], [0.1, 3.523, 22.588], [6.307, 9.395, 17.181], [3.061, 7.212, 17.411], [5.397, 5.276, 20.63], [2.867, 5.27, 20.825], [2.542, 0.019, 22.636], [8.105, 8.537, 17.409], [6.645, 1.77, 22.214], [0.088, 5.308, 18.544], [8.119, 5.271, 20.826], [6.646, 8.769, 22.214], [4.285, 1.522, 16.716], [1.794, 8.829, 17.922], [2.733, 7.276, 15.455], [7.791, 7.019, 22.637], [5.35, 3.524, 22.585], [5.394, 1.773, 20.628], [5.182, 1.776, 18.502], [1.396, 8.768, 22.215], [5.324, 8.556, 13.024], [9.583, 3.557, 18.943], [1.396, 5.269, 22.216], [3.983, 7.021, 21.115], [4.307, 6.821, 18.973], [8.927, 2.005, 16.876], [1.396, 1.77, 22.214], [0.1, 0.023, 22.587], [5.222, 5.53, 13.59], [9.233, 3.52, 21.114], [9.232, 7.022, 21.114], [0.1, 7.025, 22.59], [0.145, 1.774, 20.63], [10.324, 10.126, 16.448], [9.528, -0.018, 18.994], [8.666, 6.856, 16.471], [5.356, 5.124, 18.523], [2.868, 8.77, 20.826], [6.975, -0.135, 15.53], [5.921, 5.875, 15.3], [7.792, 0.019, 22.636], [1.494, 1.562, 17.664], [8.922, 0.512, 15.504], [4.145, 3.597, 18.968], [2.541, 7.017, 22.638], [2.868, 1.772, 20.824], [4.302, 8.984, 17.103], [8.118, 8.771, 20.825], [2.905, 0.108, 17.176], [2.542, 3.52, 22.639], [9.585, 6.974, 18.88], [9.232, 0.021, 21.112], [3.85, 0.309, 18.994], [7.937, 3.767, 16.84], [6.624, 0.454, 18.242], [3.981, 0.021, 21.113], [5.35, 0.025, 22.586], [0.147, 5.275, 20.631], [8.118, 1.772, 20.824], [5.349, 7.024, 22.589], [10.304, 8.811, 18.175], [0.146, 8.774, 20.63], [6.56, 3.364, 18.171], [2.717, 10.026, 15.182], [6.647, 5.269, 22.215], [5.397, 8.774, 20.631], [1.835, 5.682, 17.934], [9.59, 4.99, 16.735], [7.792, 3.519, 22.638], [10.281, 1.7, 18.464], [6.473, 4.253, 12.9], [7.087, 5.719, 17.294], [7.075, 8.592, 14.163], [4.49, 5.534, 16.716], [7.958, 6.78, 14.659], [2.52, -0.834, 11.748], [5.343, 2.91, 12.052], [8.777, 9.646, 13.899], [10.167, 5.626, 13.218], [4.92, 1.198, 14.134], [-0.024, 7.582, 16.42], [1.229, 8.587, 15.203], [2.54, 3.728, 16.022], [4.076, 8.544, 14.912]]}, "run_times": ["melt and quench of 2 cells with the learned potential PET-MAD, 64 runs (158 atoms): 4,064 to 5,571 s each on 4 vCPUs (AMD EPYC).", "r²SCAN relaxation, 126 runs (158 atoms): 115 to 1,168 s each on 16 vCPUs (AMD EPYC, Intel Xeon).", "HSE06 single point, 4 runs (158 atoms): 514 to 966 s each on 16 vCPUs (AMD EPYC, Intel Xeon)."]}